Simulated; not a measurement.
{"formula": "RbPSe6", "space_group": "Pca2_1", "property": "an insulator's quasiparticle gap, as photoemission measures it", "method": {"name": "G₀W₀, starting from the crystal as relaxed in r²SCAN+rVV10", "program": "dft", "settings": {"start": "HSE06"}, "as_run": ["G₀W₀ from HSE06, by the DFT code, on the structure that r²SCAN+rVV10 relaxed in the DFT code, with the screening's full dependence on frequency and without spin–orbit coupling or phonons."], "by_quantity": ["band gap, least direct gap: G₀W₀ from HSE06"], "in_general": "One step of many-body perturbation theory corrects a starting functional's band edges for screened exchange and correlation. Excitons, phonons and spin–orbit coupling, which usually lower absorption edges, are left out. Started from r²SCAN it averaged 0.1 eV above 24 simple solids' measured gaps, and started from HSE06 0.3, scattering by 0.2. From r²SCAN, shallow filled d levels left gaps too narrow, by 1.4 eV in CuCl and 0.5 in ZnO, probably partly because our basis is incomplete. The DFT code calculates the quasiparticle levels. Our own scripts extrapolate them in plane waves and k-points, interpolate the corrections onto the crystal's denser bands, and for heavy atoms may estimate spin–orbit coupling from its effect in r²SCAN."}, "notes": ["G₀W₀ from HSE06, by the DFT code, on the structure that r²SCAN+rVV10 relaxed in the DFT code, with the screening's full dependence on frequency and without spin–orbit coupling or phonons."], "caution": "Some of these results are doubtful; see the notes after them.", "structure": {"cell": {"a": 11.792, "b": 6.852, "c": 11.414}, "sites": [["Rb", "4a", 0.1317, 0.185, 0], ["P", "4a", 0.1659, 0.7714, 0.3091], ["Se", "4a", 0.0833, 0.6735, 0.1348], ["Se", "4a", 0.1051, 0.2559, 0.6889], ["Se", "4a", 0.1246, 0.0749, 0.3384], ["Se", "4a", 0.1297, 0.9327, 0.6098], ["Se", "4a", 0.1354, 0.5629, 0.4477], ["Se", "4a", 0.1456, 0.7352, 0.7798]], "relaxed_in": "r²SCAN+rVV10", "starting_structure": "a measured one from the Crystallography Open Database"}, "values": {"band_gap_by_G₀W₀_from_HSE06_in_eV": 3.18, "least_direct_gap_by_G₀W₀_from_HSE06_in_eV": 3.2, "excess_of_the_least_direct_gap_over_the_band_gap_by_G₀W₀_from_HSE06_in_eV": 0.02}, "notes_on_the_results": {"notes": ["Band gap by G₀W₀: 3.18 eV, indirect, from Γ to the zone-boundary point k = (0.5, 0, 0). At their nearest, the two edges' k-points lie 0.27 Å⁻¹ apart. The least direct gap is 3.20 eV, at the zone-boundary point k = (0.5, 0, 0). Other k-points, in another valley or along a flat band, lie so near an edge in energy that whether the gap is direct is too close to tell. Taken at face value, the valence band is about as high at a point near k = (0.5, 0.07, 0.27) as at Γ, and the conduction band is 0.03 eV higher at a point near k = (0.15, 0.17, 0.11) than at the zone-boundary point k = (0.5, 0, 0). In r²SCAN+rVV10 the valence-band top is at a point near k = (0.5, 0.09, 0.27), where G₀W₀'s band is too near its own top to tell which is higher. Here k is in the reciprocal axes of the conventional cell.", "In HSE06, G₀W₀'s two edge states lie 2.69 eV apart. With bare exact exchange in place of HSE06's exchange and correlation they would lie 8.2 eV apart, so screening takes back 5.0 eV. The quasiparticles' weights Z are 0.77 at the top and 0.78 at the bottom.", "Convergence: 8 k-points, with the screening and the empty bands cut off at 100 eV, give an unconverged 3.20 eV. Extrapolating the mesh, from 4 and 8 points, changes that by −0.03 eV. Extrapolating the basis, by runs with harder PAW files and cutoffs of up to 260 eV on a coarser mesh, from r²SCAN, and by a remainder that is fitted to higher cutoffs in small cells, changes it by +0.01 eV. An edge lies between the mesh's points, where the correction is interpolated. The numerical error is about ±0.06 eV, mostly from the basis.", "Spin–orbit coupling narrows r²SCAN's gap by 0.05 eV."], "on_the_method": {"caveats": ["An edge lies between the mesh's points, where the correction is interpolated. The numerical error is about ±0.06 eV, mostly from the basis."], "uncertainty_of_the_calculation": {"band gap": "0.06 eV"}}}, "run_times": {"this_calculation": ["G₀W₀@HSE06 quasiparticle energies with their ground state, 2 runs (32 atoms, 2,314 bands, 100 eV screening cutoff): 1.9 min (4 k-points) and 5.6 min (8 k-points) on 60 vCPUs (AMD EPYC).", "G₀W₀@r²SCAN quasiparticle energies with their ground state, 2 runs (32 atoms, 2 k-points): 66 s (2,473 bands, 105 eV screening cutoff) and 88 s (2,314 bands, 100 eV screening cutoff) on 16 vCPUs (Intel Xeon).", "G₀W₀@r²SCAN quasiparticle energies with their ground state, 2 runs (32 atoms, 2 k-points): 2.0 min (4,658 bands, 165 eV screening cutoff) and 12 min (8,999 bands, 260 eV screening cutoff) on 60 vCPUs (AMD EPYC).", "r²SCAN+rVV10 single point with band energies (32 atoms, 12 k-points, bands at 2 k-points): 51 s on 16 vCPUs (Intel Xeon).", "r²SCAN single point (32 atoms, 12 k-points): 24 s on 4 vCPUs (AMD EPYC).", "r²SCAN single point (32 atoms, 54 k-points): 36 s on 16 vCPUs (Intel Xeon).", "r²SCAN single point with band energies, 6 runs (32 atoms, 12 k-points): from 19 s (bands at 13 k-points) to 1.7 min (bands at 46 k-points) on 16 vCPUs, summing to 4.0 min.", "r²SCAN single point with band energies (32 atoms, 12 k-points, bands at 4 k-points): 28 s on 4 vCPUs (AMD EPYC).", "r²SCAN+SOC single point with band energies (32 atoms, 12 k-points, with a search for the band edges over many further k-points): 97 s on 16 vCPUs (AMD EPYC).", "Together these used 24 vCPU-hours."]}}